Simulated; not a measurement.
{"formula": "(NO2)BiF6", "space_group": "Cmmm", "property": "band gap", "method": {"name": "HSE06, without phonons or spin–orbit coupling, but for the values that name the coupling", "program": "dft", "known_error": "In our tests on crystals of molecules or rare-gas atoms, HSE06's gap was 2 to 4.6 eV narrower than our G₀W₀'s and 3.8 narrower than one measured band gap, though 0.3 above one edge of absorption."}, "notes": ["The change that spin–orbit coupling makes to the gap is from HSE06 made self-consistent with it.", "Coordinates of k are in the reciprocal axes of the conventional cell."], "structure": {"cell": {"a": 6.905, "b": 6.881, "c": 5.709}, "sites": [["Bi", "2a", 0, 0, 0], ["N", "2c", 0.5, 0, 0.5], ["O", "4j", 0, 0.338, 0.5], ["F", "4i", 0, 0.2892, 0], ["F", "8o", 0.1992, 0, 0.2559]], "relaxed_in": "r²SCAN+rVV10", "starting_structure": "a calculated one, made by putting other elements into a structure from the Materials Project or the Crystallography Open Database and relaxing it with the learned potential PET-OMat"}, "values": {"band_gap_eV": 5.07, "gap_type": "indirect", "valence_top_at": "zone-boundary point k = (0.5, 0.5, 0)", "conduction_bottom_at": "Γ", "least_direct_gap_eV": 5.15, "least_direct_gap_at": "Γ", "band_gap_with_spin_orbit_eV": 5.11, "least_direct_gap_with_spin_orbit_eV": 5.18}, "ground_state": {"method": "r²SCAN+rVV10", "program": "dft", "energy_above_hull_meV_per_atom": 0, "band_gap_eV": 3.6, "band_gap_with_spin_orbit_eV": 3.64, "magnetic_order": "none"}, "run_times": {"this_property": ["HSE06 single point with band energies (10 atoms, 48 k-points, bands at 4 k-points): 13 s on 16 vCPUs (Intel Xeon).", "HSE06 single point (10 atoms, 32 k-points): 9 s on 16 vCPUs (Intel Xeon).", "HSE06+SOC single point (10 atoms, 32 k-points): 46 s on 16 vCPUs (Intel Xeon).", "Together these used 18 vCPU-minutes."]}}